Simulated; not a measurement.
{"formula": "MnFeZn2", "space_group": "I4/mmm", "property": "magnetic ground state among collinear orders", "method": {"name": "r²SCAN", "program": "dft", "known_error": "On metals of V to Ni other than oxides and halides in our tests, it told rightly whether a magnet has a net moment or is an antiferromagnet in 82 of 96, made strong magnets' net moments 14% too large on average, and gave moments to 13 of 22 that have no magnetic order. Its competing phases and elements may have used any of our builds. Put on one zero, their energies agreed within 0.13 meV per atom in nine of ten, but about one magnetic run in fifty ended in another state."}, "notes": ["The moments are spins alone, and a site's is that within a sphere whose radius is about 0.4 of its atom's shortest bond.", "Moments that are too large can reverse the polarisation's sign, as they do in iron.", "r²SCAN puts the magnetic metals Cr, Fe and Co too low in energy beside many of their compounds, so one that has been made can seem unstable, most of all where that element is among its competing phases.", "In our tests r²SCAN made most magnetic metals' net moments too large, a few by over half. A weak moment can be several times too large, and even a large one may not be real."], "caution": "Some of these results are doubtful; see the notes after them.", "structure": {"cell": {"a": 3.733, "c": 7.519}, "sites": [["Mn", "2a", 0, 0, 0], ["Fe", "2b", 0, 0, 0.5], ["Zn", "4d", 0, 0.5, 0.25]], "relaxed_in": "r²SCAN", "starting_structure": "a calculated one from the Alexandria database"}, "values": {"magnetic_order": "ferromagnetic", "kind_of_order_is_decided_in_this_method": true, "net_moment_μB_per_formula_unit": 5.85, "magnetisation_T": 1.3, "site_moments_μB": {"Mn": 3.51, "Fe": 2.65, "Zn": -0.1}, "spin_polarisation_at_fermi_level_percent": -51, "list_of_orders": [{"order": "parallel spins", "energy_meV_per_magnetic_atom": 0}, {"order": "spins opposed in none of the Fe–Mn pairs at 2.64 Å, none of the Mn–Mn pairs at 3.73 Å and half of the Fe–Mn pairs at 3.77 Å", "energy_meV_per_magnetic_atom": 22}, {"order": "spins opposed in none of the Fe–Mn pairs at 2.64 Å, none of the Mn–Mn pairs at 3.73 Å and all of the Fe–Mn pairs at 3.77 Å", "energy_meV_per_magnetic_atom": 48}, {"order": "Fe opposed to Mn (spins opposed in all of the Fe–Mn pairs at 2.64 Å, none of the Mn–Mn pairs at 3.73 Å and all of the Fe–Mn pairs at 3.77 Å) (1.7 μB on Fe)", "energy_meV_per_magnetic_atom": 263}]}, "ground_state": {"method": "r²SCAN", "program": "dft", "energy_above_hull_meV_per_atom": 24}, "notes_on_the_results": {"notes": ["By their coarse meshes of k-points, the list's energies can be several meV off.", "The polarisation is averaged over about 0.1 eV, and is negative since it favours the minority spin.", "This is the lowest state found from 11 collinear starts. The list's distances and energies, per Mn or Fe atom, are from rougher runs with fewer k-points, on the structure relaxed from parallel spins. With the two compared states relaxed and with the full k-points, the best other state of short period (spins opposed in none of the Fe–Mn pairs at 2.64 Å, none of Mn–Mn at 3.73 Å and all of Fe–Mn at 3.77 Å) lies 42 meV per Mn or Fe atom higher. An order that turns over less often, as with two layers up and two down, or unevenly, as with one spin in four, lies closer to parallel spins, at +22 meV per Mn or Fe atom with the full k-points, but isn't counted as the best other state. The list leaves out further states, from +145 up."]}}